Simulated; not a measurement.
{"formula": "Na3La2(BO3)3", "space_group": "Amm2", "property": "surface energy and band edges", "of": {"face": "(0 1 1)", "terminations": ["O, with B at 0.19 Å beneath it as cut", "O, with LaBO at 1.11 Å beneath it as cut"]}, "method": {"name": "r²SCAN on a slab", "program": "dft"}, "notes": ["The cut breaks 14.4 Na–O (2.42 to 3.00 Å) and 11.5 La–O (2.42 to 2.64 Å) bonds per nm², for the two new faces together.", "The slab's two sides differ, so its energy and stress are their means, and any pair of numbers is in the order of the terminations.", "The slab is bare and stoichiometric. A learned potential (PET-OMat) chose its cut.", "The remaining notes are on the crystal's structure and ground state.", "The gap in r²SCAN is typically 20 to 30% too narrow, by our tests."], "caution": "Some of these results are doubtful; see the notes after them.", "values": {"mean_surface_energy_J_per_m2": null, "ionisation_energy_eV": null, "electron_affinity_eV": null}, "structure": {"cell": {"a": 5.145, "b": 11.321, "c": 7.293}, "sites": [["Na", "2a", 0, 0, 0], ["Na", "2a", 0, 0, 0.4152], ["Na", "2b", 0.5, 0, 0.664], ["La", "4e", 0.5, 0.2128, 0.2892], ["B", "2b", 0.5, 0, 0.0614], ["B", "4d", 0, 0.215, 0.6118], ["O", "2b", 0.5, 0, 0.252], ["O", "4d", 0, 0.1744, 0.1923], ["O", "4e", 0.5, 0.1048, 0.9691], ["O", "8f", 0.233, 0.1586, 0.5774]], "relaxed_in": "r²SCAN", "starting_structure": "a calculated one from the Materials Project", "slab": {"atoms": 51, "thickness_A": 18.4, "surface_cell": {"a": 5.14, "b": 6.73, "gamma": 90.0}}}, "ground_state": {"method": "r²SCAN", "program": "dft", "energy_above_hull_meV_per_atom": 0, "magnetic_order": "none"}, "notes_on_the_results": {"notes": ["As cut, the slab has an electric field inside, from a polar cut or from charge that passes between its sides, and it wasn't relaxed. Another termination of this face needn't have one. Such a field tilts a slab's levels, and makes its energy depend on its thickness. So its figures are unreliable, and none is given as a value."], "on_the_method": {"known_error": "None applies, since it gives no value."}}, "run_times": {"this_property": ["The learned potential PET-OMat, first guess at the structure, which DFT may not use (17 atoms): 13 s on 4 vCPUs (AMD EPYC).", "The learned potential PET-OMat, screening and relaxations of candidate slabs, 5 runs (at most 128 atoms): from 2.4 min (1 face) to 13 min (12 faces) on 16 vCPUs (AMD EPYC), summing to 29 min.", "r²SCAN single point, 15 runs: from 15 s (51 atoms, 12 k-points, cell with vacuum) to 5.4 min (85 atoms, 63 k-points, cell with vacuum) on 16 vCPUs, summing to 30 min.", "r²SCAN single point, 7 runs: from 14 s (17 atoms, 48 k-points) to 30 s (34 atoms, 6 k-points, cell with vacuum) on 4 vCPUs, summing to 2.4 min.", "r²SCAN relaxation in a fixed cell, 2 runs (12 k-points, cell with vacuum): 18 s (34 atoms, 6 steps) and 36 s (51 atoms, 7 steps) on 16 vCPUs (AMD EPYC).", "r²SCAN single point with band energies (51 atoms, 12 k-points, bands at 22 k-points, cell with vacuum): 38 s on 16 vCPUs (AMD EPYC).", "r²SCAN single point with band energies (17 atoms, 36 k-points, bands at 1 k-point): 9 s on 4 vCPUs (AMD EPYC).", "HSE06 single point with band energies (17 atoms, 36 k-points, bands at 1 k-point): 14 s on 16 vCPUs (AMD EPYC).", "HSE06 single point (34 atoms, 6 k-points, cell with vacuum): 38 s on 16 vCPUs (AMD EPYC).", "Together these used 17 vCPU-hours.", "These runs were for 7 cuts of its faces together."]}}